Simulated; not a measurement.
{"material": "TaIr₃ on SiGe(001)", "family": "metallic compounds on silicon and germanium", "design": {"semiconductor": "SiGe", "face": "(001)", "contact": "TaIr3"}, "name": "TaIr₃ on SiGe(001)", "semiconductor": "SiGe", "semiconductor_face": "(001)", "contact": "TaIr3", "contact_structure": "relaxed from COD 1538001", "contact_space_group": "Pm-3m", "spin": "none, so any magnetic order is left out", "terminating_element": null, "segregated_element": null, "method": "Periodic cells of alternating semiconductor and contact, each with two interfaces and its own orientation of the contact, which takes the strain. The learned potential PET-MAD chose each cell's endings and arrangement. Our DFT code then relaxed all but the semiconductor's middle in r²SCAN (PAW, 480 eV). A barrier joins r²SCAN's Fermi level to the bulk's HSE06 band edges through the electrostatic potential in that middle, with spin–orbit coupling in the valence edge. It and the interface energy are means of the cell's two interfaces. The interface energy is against the bulk semiconductor and the strained contact, whose strain energy is the learned potential's, at the chemical potentials given, which are in the middle of any range that is left free, and against the pure element for any added atoms. That with no reservoir has each cell at the potentials that favour it least, of those that the two crystals allow. A relaxation has settled once its forces are under 0.12 eV/Å and the next step promises under 0.03 eV, or once they are under 0.35 eV/Å and two steps have gained under 0.03 eV.", "check_against_measurements": {"summary": "This method failed its comparison with measurements on such contacts. Against published barriers of 12 compound contacts on Si and Ge, half of them sputtered nitrides and most with one reading, it was 0.30 eV off (root mean square). The difference between two contacts was 0.36 eV off, which is worse than the 0.26 eV of predicting none, and had the right sign in only 7 of 18 pairs that differ by 0.2 eV or more. Three of the nitrides, including the worst miss, had an amorphous layer at the interface, which the calculation lacks, but it fails without them too. SiGe and interface energies are unchecked. So these values are this method's, and aren't known to be a real contact's.", "properties": {}}, "notes": ["every interface is clean and at 0 K; the search lets the outer 3 to 4 Å of each crystal mix, which for a reactive metal can take up most or all of the contact, as that may be only 11 Å thick", "the search is short and can miss the lowest arrangement, and the barriers have no image lowering or band bending", "the k-mesh is shifted to leave out the zone's centre, so states at a band's very edge aren't sampled; a negative barrier means that the Fermi level lies in the band, and its size is rough", "VASP supplied the band edges' small steps from the k-mesh to the true extrema, and the spin–orbit shift", "SiGe is an ordered crystal, which stands for the alloy with equal parts"], "caution": "Some of these results are doubtful; see the notes after them.", "electron_barrier_eV": 0.72, "hole_barrier_eV": 0.31, "hse06_band_gap_eV": 1.03, "interface_energy_J_per_m2": 0.28, "interface_energy_with_no_reservoir_J_per_m2": 0.89, "values_are": "means over the cells", "cells_without_a_result": 0, "barrier_standard_error_eV": 0.15, "barrier_standard_error_is": "from these cells' scatter", "chemical_potentials_against_the_elements_eV": {"Si": 0.01, "Ge": 0.01, "Ta": -1.51, "Ir": -0.5}, "cells": [{"contact_face": "(100)", "contact_strains_percent": [0.6, 0.6], "area_angstrom2": 76.9, "formula": "Ge46Ir58Si46Ta15", "electron_barrier_eV": 0.87, "hole_barrier_eV": 0.16, "interface_energy_J_per_m2": 0.3, "rough_electron_barriers_at_the_semiconductors_upper_and_lower_faces_from_the_field_in_its_middle_eV": [0.98, 0.77], "k_mesh": [4, 4, 1], "largest_force_eV_per_angstrom": 0.104, "relaxation_settled": true, "thickest_mixed_layer_angstrom": 2.5, "contact_atoms": 73, "contact_atoms_over_3.6_angstrom_from_the_semiconductors": 38, "structure_from_the_learned_potential": {"lattice_angstrom": [[3.921, 7.841, 0.0], [-7.841, 3.921, 0.0], [0.917, -0.927, 38.664]], "species": ["Ir", "Ir", "Ir", "Ir", "Ta", "Ir", "Ta", "Ta", "Ta", "Ta", "Ir", "Ir", "Ir", "Ir", "Ir", "Ir", "Ir", "Ir", "Ir", "Ir", "Si", "Si", "Ge", "Si", "Si", "Si", "Ge", "Ge", "Ir", "Ir", "Ge", "Ge", "Ge", "Ge", "Ge", "Si", "Si", "Si", "Si", "Si", "Ge", "Ge", "Ge", "Ge", "Ge", "Si", "Si", "Si", "Si", "Si", "Ge", "Ge", "Ge", "Ge", "Ge", "Si", "Si", "Si", "Si", "Si", "Ge", "Ge", "Ge", "Ge", "Ge", "Si", "Si", "Si", "Si", "Si", "Ge", "Ge", "Ge", "Ge", "Ge", "Si", "Si", "Si", "Si", "Si", "Ge", "Ge", "Ge", "Ge", "Ge", "Si", "Si", "Si", "Si", "Si", "Ge", "Ge", "Ge", "Ge", "Ge", "Si", "Si", "Si", "Si", "Si", "Ge", "Ge", "Ge", "Ge", "Ir", "Ge", "Ge", "Ge", "Ge", "Si", "Si", "Si", "Si", "Si", "Si", "Ir", "Ir", "Ir", "Ir", "Ir", "Ir", "Ir", "Ir", "Ir", "Ir", "Ta", "Ta", "Ir", "Ta", "Ta", "Ta", "Ir", "Ir", "Ir", "Ir", "Ir", "Ir", "Ir", "Ir", "Ir", "Ir", "Ir", "Ir", "Ir", "Ir", "Ta", "Ta", "Ta", "Ta", "Ta", "Ir", "Ir", "Ir", "Ir", "Ir", "Ir", "Ir", "Ir", "Ir", "Ir", "Ir", "Ir", "Ir", "Ir", "Ir"], "cartesian_positions_angstrom": [[1.359, 7.924, -16.207], [-1.823, 5.616, -16.182], [-4.961, 3.335, -16.169], [0.608, 2.465, -16.129], [-1.436, 8.372, -16.173], [-4.181, 8.734, -16.127], [-2.193, 2.872, -16.172], [0.942, 5.216, -16.146], [-3.754, 11.503, -16.129], [-4.542, 5.995, -16.095], [0.135, 9.527, -14.405], [-0.251, 6.778, -14.292], [-1.05, 1.334, -14.274], [-2.585, 9.918, -14.275], [-0.618, 4.056, -14.267], [-3.374, 4.43, -14.205], [-2.949, 7.162, -14.162], [2.541, 6.406, -14.071], [-5.723, 7.574, -13.965], [-6.181, 4.815, -13.836], [1.209, 8.045, -12.95], [-3.972, 8.764, -12.716], [-4.86, 3.03, -12.691], [0.3, 2.511, -12.677], [0.922, 5.296, -12.636], [-4.435, 5.975, -12.634], [-1.714, 5.561, -12.542], [3.834, 7.688, -12.153], [-1.847, 1.587, -11.271], [-0.069, 5.619, -10.525], [-3.857, 3.074, -10.477], [-3.845, 9.692, -10.458], [0.209, 7.991, -10.52], [0.111, 3.124, -10.33], [-4.024, 5.617, -10.248], [-1.779, 9.771, -9.198], [1.883, 5.8, -9.173], [-1.916, 5.846, -9.056], [-1.751, 1.96, -8.978], [-6.002, 5.966, -8.978], [-5.959, 3.89, -7.684], [1.996, 7.769, -7.672], [-1.934, 7.846, -7.676], [-2.007, 3.934, -7.593], [-5.826, 7.888, -7.578], [0.021, 7.84, -6.274], [-3.986, 3.918, -6.254], [-3.868, 7.862, -6.238], [-0.014, -0.018, -6.237], [-0.001, 3.927, -6.246], [-3.921, 1.96, -4.852], [-3.921, 5.881, -4.852], [-3.921, 9.802, -4.852], [0.0, 1.96, -4.852], [0.0, 5.881, -4.852], [1.96, 5.881, -3.465], [-1.96, 1.96, -3.465], [-1.96, 5.881, -3.465], [-1.96, 9.802, -3.465], [-5.881, 5.881, -3.465], [1.96, 7.841, -2.079], [-1.96, 3.921, -2.079], [-1.96, 7.841, -2.079], [-5.881, 3.921, -2.079], [1.96, 3.921, -2.079], [-3.921, 7.841, -0.693], [0.0, 0.0, -0.693], [0.0, 3.921, -0.693], [0.0, 7.841, -0.693], [-3.921, 3.921, -0.693], [-3.921, 9.802, 0.693], [0.0, 1.96, 0.693], [0.0, 5.881, 0.693], [-3.921, 1.96, 0.693], [-3.921, 5.881, 0.693], [-1.96, 5.881, 2.079], [-1.96, 9.802, 2.079], [-5.881, 5.881, 2.079], [1.96, 5.881, 2.079], [-1.96, 1.96, 2.079], [-1.96, 7.841, 3.465], [-5.881, 3.921, 3.465], [1.96, 3.921, 3.465], [1.96, 7.841, 3.465], [-1.96, 3.921, 3.465], [0.0, 3.921, 4.852], [0.0, 7.841, 4.852], [-3.921, 3.921, 4.852], [-3.921, 7.841, 4.852], [0.0, 0.0, 4.852], [0.018, 5.934, 6.202], [-3.936, 1.951, 6.325], [-3.955, 5.866, 6.286], [-3.919, 9.766, 6.186], [-0.031, 1.962, 6.222], [1.994, 5.963, 7.573], [-1.91, 5.838, 7.63], [-5.967, 5.757, 7.691], [-2.082, 9.891, 7.725], [-1.914, 1.988, 7.827], [1.525, 3.977, 8.784], [-1.015, 4.007, 8.935], [2.785, 7.785, 8.958], [-2.059, 7.797, 8.992], [-6.43, 3.904, 9.111], [-4.0, 3.389, 9.243], [-0.448, 7.489, 10.956], [-3.636, 5.061, 11.075], [-6.615, 5.435, 11.073], [1.839, 4.24, 11.168], [-2.773, 10.648, 11.188], [-3.192, 7.814, 11.216], [2.288, 7.271, 11.271], [-0.968, 4.489, 11.323], [-3.903, 2.328, 11.404], [-4.416, 9.414, 12.507], [0.681, 5.856, 12.513], [-4.812, 6.631, 12.624], [-2.043, 6.255, 12.682], [-1.674, 9.012, 12.693], [0.294, 3.099, 12.765], [1.079, 8.597, 12.819], [-5.201, 3.904, 12.839], [-2.458, 3.504, 12.869], [-0.095, 0.363, 12.866], [1.852, 4.292, 14.694], [-0.488, 7.421, 14.715], [-3.253, 7.82, 14.675], [-3.616, 5.087, 14.742], [-1.281, 1.934, 14.743], [-2.856, 10.556, 14.743], [2.238, 6.984, 14.709], [-0.847, 4.698, 14.721], [-6.353, 5.488, 14.742], [-4.043, 2.319, 14.766], [-5.203, 3.898, 16.667], [0.298, 3.128, 16.665], [-2.061, 6.257, 16.654], [-4.417, 9.378, 16.661], [1.074, 8.589, 16.666], [-2.452, 3.513, 16.664], [-4.807, 6.658, 16.658], [0.688, 5.857, 16.669], [-1.672, 8.975, 16.662], [-0.098, 0.363, 16.662], [-3.632, 5.08, 18.612], [1.862, 4.291, 18.624], [-0.495, 7.426, 18.626], [-2.846, 10.564, 18.617], [-1.276, 1.94, 18.62], [-4.025, 2.319, 18.609], [-6.378, 5.472, 18.606], [-0.89, 4.683, 18.615], [-3.237, 7.813, 18.612], [2.259, 7.037, 18.62], [-5.199, 3.907, 20.549], [0.305, 3.117, 20.562], [-2.084, 6.245, 20.56], [-4.397, 9.383, 20.561], [1.069, 8.609, 20.558], [-2.464, 3.52, 20.546], [-4.801, 6.637, 20.564], [0.689, 5.848, 20.555], [-1.68, 9.0, 20.564], [-0.086, 0.375, 20.558]]}, "structure_relaxed_in_r2scan": {"lattice_angstrom": [[3.921, 7.841, 0.0], [-7.841, 3.921, 0.0], [0.881, -0.942, 38.662]], "species": ["Ir", "Ir", "Ir", "Ir", "Ta", "Ir", "Ta", "Ta", "Ta", "Ta", "Ir", "Ir", "Ir", "Ir", "Ir", "Ir", "Ir", "Ir", "Ir", "Ir", "Si", "Si", "Ge", "Si", "Si", "Si", "Ge", "Ge", "Ir", "Ir", "Ge", "Ge", "Ge", "Ge", "Ge", "Si", "Si", "Si", "Si", "Si", "Ge", "Ge", "Ge", "Ge", "Ge", "Si", "Si", "Si", "Si", "Si", "Ge", "Ge", "Ge", "Ge", "Ge", "Si", "Si", "Si", "Si", "Si", "Ge", "Ge", "Ge", "Ge", "Ge", "Si", "Si", "Si", "Si", "Si", "Ge", "Ge", "Ge", "Ge", "Ge", "Si", "Si", "Si", "Si", "Si", "Ge", "Ge", "Ge", "Ge", "Ge", "Si", "Si", "Si", "Si", "Si", "Ge", "Ge", "Ge", "Ge", "Ge", "Si", "Si", "Si", "Si", "Si", "Ge", "Ge", "Ge", "Ge", "Ir", "Ge", "Ge", "Ge", "Ge", "Si", "Si", "Si", "Si", "Si", "Si", "Ir", "Ir", "Ir", "Ir", "Ir", "Ir", "Ir", "Ir", "Ir", "Ir", "Ta", "Ta", "Ir", "Ta", "Ta", "Ta", "Ir", "Ir", "Ir", "Ir", "Ir", "Ir", "Ir", "Ir", "Ir", "Ir", "Ir", "Ir", "Ir", "Ir", "Ta", "Ta", "Ta", "Ta", "Ta", "Ir", "Ir", "Ir", "Ir", "Ir", "Ir", "Ir", "Ir", "Ir", "Ir", "Ir", "Ir", "Ir", "Ir", "Ir"], "cartesian_positions_angstrom": [[1.406, 7.934, -16.237], [-1.782, 5.615, -16.196], [-4.918, 3.33, -16.204], [0.653, 2.469, -16.165], [-1.399, 8.375, -16.166], [-4.149, 8.736, -16.148], [-2.141, 2.863, -16.176], [0.981, 5.21, -16.159], [-3.71, 11.498, -16.147], [-4.493, 6.0, -16.12], [0.187, 9.535, -14.441], [-0.188, 6.778, -14.324], [-0.991, 1.335, -14.33], [-2.531, 9.907, -14.316], [-0.57, 4.049, -14.285], [-3.339, 4.43, -14.237], [-2.92, 7.153, -14.177], [2.6, 6.406, -14.074], [-5.678, 7.567, -13.948], [-6.143, 4.784, -13.836], [1.264, 8.078, -12.997], [-3.904, 8.778, -12.709], [-4.798, 2.995, -12.696], [0.37, 2.504, -12.676], [0.957, 5.308, -12.654], [-4.399, 5.936, -12.633], [-1.658, 5.571, -12.576], [3.841, 7.712, -12.119], [-1.805, 1.575, -11.228], [-0.067, 5.597, -10.535], [-3.941, 2.99, -10.435], [-3.855, 9.687, -10.455], [0.442, 7.877, -10.521], [0.108, 3.099, -10.326], [-4.018, 5.536, -10.243], [-1.859, 9.827, -9.112], [1.888, 5.773, -9.157], [-1.921, 5.821, -9.065], [-1.738, 2.001, -8.953], [-5.979, 5.963, -8.985], [-6.002, 3.924, -7.644], [1.979, 7.77, -7.68], [-1.94, 7.819, -7.686], [-2.024, 3.967, -7.565], [-5.827, 7.877, -7.569], [0.005, 7.836, -6.271], [-4.002, 3.916, -6.242], [-3.865, 7.859, -6.234], [-0.046, -0.014, -6.213], [-0.003, 3.928, -6.236], [-3.921, 1.96, -4.852], [-3.921, 5.881, -4.852], [-3.921, 9.802, -4.852], [0.0, 1.96, -4.852], [0.0, 5.881, -4.852], [1.96, 5.881, -3.465], [-1.96, 1.96, -3.465], [-1.96, 5.881, -3.465], [-1.96, 9.802, -3.465], [-5.881, 5.881, -3.465], [1.96, 7.841, -2.079], [-1.96, 3.921, -2.079], [-1.96, 7.841, -2.079], [-5.881, 3.921, -2.079], [1.96, 3.921, -2.079], [-3.921, 7.841, -0.693], [0.0, 0.0, -0.693], [0.0, 3.921, -0.693], [0.0, 7.841, -0.693], [-3.921, 3.921, -0.693], [-3.921, 9.802, 0.693], [0.0, 1.96, 0.693], [0.0, 5.881, 0.693], [-3.921, 1.96, 0.693], [-3.921, 5.881, 0.693], [-1.96, 5.881, 2.079], [-1.96, 9.802, 2.079], [-5.881, 5.881, 2.079], [1.96, 5.881, 2.079], [-1.96, 1.96, 2.079], [-1.96, 7.841, 3.465], [-5.881, 3.921, 3.465], [1.96, 3.921, 3.465], [1.96, 7.841, 3.465], [-1.96, 3.921, 3.465], [0.0, 3.921, 4.852], [0.0, 7.841, 4.852], [-3.921, 3.921, 4.852], [-3.921, 7.841, 4.852], [0.0, 0.0, 4.852], [0.015, 5.937, 6.203], [-3.952, 1.954, 6.338], [-3.973, 5.867, 6.278], [-3.93, 9.758, 6.179], [-0.023, 1.975, 6.203], [1.991, 5.952, 7.577], [-1.922, 5.84, 7.623], [-5.98, 5.742, 7.662], [-2.097, 9.907, 7.702], [-1.886, 1.965, 7.821], [1.535, 3.952, 8.771], [-1.025, 4.011, 8.93], [2.798, 7.766, 8.948], [-2.071, 7.806, 8.984], [-6.434, 3.9, 9.101], [-4.025, 3.46, 9.256], [-0.477, 7.468, 10.957], [-3.63, 5.047, 11.111], [-6.642, 5.424, 11.075], [1.839, 4.221, 11.153], [-2.766, 10.646, 11.18], [-3.191, 7.819, 11.206], [2.298, 7.277, 11.255], [-0.968, 4.449, 11.316], [-3.85, 2.328, 11.404], [-4.416, 9.413, 12.498], [0.68, 5.849, 12.479], [-4.814, 6.624, 12.609], [-2.044, 6.237, 12.682], [-1.66, 9.007, 12.675], [0.305, 3.097, 12.79], [1.083, 8.581, 12.827], [-5.191, 3.884, 12.84], [-2.442, 3.49, 12.904], [-0.09, 0.349, 12.875], [1.862, 4.276, 14.703], [-0.481, 7.416, 14.724], [-3.235, 7.805, 14.672], [-3.603, 5.076, 14.744], [-1.271, 1.912, 14.732], [-2.86, 10.543, 14.731], [2.237, 6.971, 14.715], [-0.835, 4.7, 14.728], [-6.334, 5.473, 14.732], [-4.048, 2.301, 14.762], [-5.192, 3.885, 16.65], [0.311, 3.116, 16.652], [-2.055, 6.241, 16.654], [-4.408, 9.365, 16.653], [1.079, 8.576, 16.66], [-2.446, 3.505, 16.651], [-4.798, 6.649, 16.646], [0.696, 5.843, 16.659], [-1.669, 8.962, 16.656], [-0.09, 0.344, 16.654], [-3.626, 5.067, 18.604], [1.872, 4.276, 18.618], [-0.488, 7.411, 18.617], [-2.84, 10.549, 18.606], [-1.267, 1.927, 18.61], [-4.019, 2.307, 18.591], [-6.369, 5.46, 18.583], [-0.88, 4.671, 18.601], [-3.229, 7.801, 18.598], [2.268, 7.027, 18.603], [-5.191, 3.892, 20.529], [0.316, 3.106, 20.537], [-2.077, 6.228, 20.544], [-4.394, 9.367, 20.545], [1.075, 8.594, 20.537], [-2.458, 3.506, 20.528], [-4.794, 6.622, 20.534], [0.697, 5.831, 20.539], [-1.672, 8.982, 20.539], [-0.08, 0.365, 20.53]]}}, {"contact_face": "(100)", "contact_strains_percent": [0.6, 0.6], "area_angstrom2": 61.5, "formula": "Ge32Ir44Si36Ta12", "electron_barrier_eV": 0.56, "hole_barrier_eV": 0.47, "interface_energy_J_per_m2": 0.26, "k_mesh": [4, 4, 1], "largest_force_eV_per_angstrom": 0.079, "relaxation_settled": true, "thickest_mixed_layer_angstrom": 0.0, "contact_atoms": 56, "contact_atoms_over_3.6_angstrom_from_the_semiconductors": 32, "structure_from_the_learned_potential": {"lattice_angstrom": [[7.841, 0.0, 0.0], [0.0, 7.841, 0.0], [-3.922, -0.004, 36.638]], "species": ["Ir", "Ir", "Ir", "Ir", "Ta", "Ta", "Ta", "Ta", "Ir", "Ir", "Ir", "Ir", "Ir", "Ir", "Ir", "Ir", "Si", "Si", "Si", "Si", "Ge", "Ge", "Ge", "Ge", "Si", "Si", "Si", "Si", "Ge", "Ge", "Ge", "Ge", "Si", "Si", "Si", "Si", "Ge", "Ge", "Ge", "Ge", "Si", "Si", "Si", "Si", "Ge", "Ge", "Ge", "Ge", "Si", "Si", "Si", "Si", "Ge", "Ge", "Ge", "Ge", "Si", "Si", "Si", "Si", "Ge", "Ge", "Ge", "Ge", "Si", "Si", "Si", "Si", "Ge", "Ge", "Ge", "Ge", "Si", "Si", "Si", "Si", "Ge", "Ge", "Ge", "Ge", "Si", "Si", "Si", "Si", "Ir", "Ir", "Ir", "Ir", "Ir", "Ir", "Ir", "Ir", "Ta", "Ta", "Ta", "Ta", "Ir", "Ir", "Ir", "Ir", "Ir", "Ir", "Ir", "Ir", "Ir", "Ir", "Ir", "Ir", "Ta", "Ta", "Ta", "Ta", "Ir", "Ir", "Ir", "Ir", "Ir", "Ir", "Ir", "Ir", "Ir", "Ir", "Ir", "Ir"], "cartesian_positions_angstrom": [[3.916, 7.845, -15.158], [7.837, 3.924, -15.158], [7.837, 7.845, -15.158], [3.916, 3.924, -15.158], [1.955, 1.966, -15.076], [5.875, 1.966, -15.076], [1.955, 5.886, -15.076], [5.875, 5.886, -15.076], [5.877, 3.925, -13.215], [1.956, 7.846, -13.215], [1.956, 3.925, -13.215], [5.877, 7.846, -13.215], [3.917, 5.884, -13.197], [7.838, 1.964, -13.197], [7.838, 5.884, -13.197], [3.917, 1.964, -13.197], [7.836, 3.925, -11.829], [3.915, 3.925, -11.829], [3.915, 7.845, -11.829], [7.836, 7.845, -11.828], [3.923, 5.884, -10.391], [7.843, 5.884, -10.391], [7.843, 1.963, -10.391], [3.923, 1.963, -10.391], [1.962, 5.886, -9.034], [5.883, 1.966, -9.034], [5.883, 5.886, -9.034], [1.962, 1.966, -9.035], [5.882, 7.846, -7.638], [1.961, 3.925, -7.638], [1.961, 7.846, -7.638], [5.882, 3.925, -7.638], [3.921, 3.922, -6.244], [3.92, 0.001, -6.244], [0.0, 3.922, -6.244], [0.0, 0.001, -6.244], [3.921, 5.881, -4.852], [3.921, 1.96, -4.852], [0.0, 5.881, -4.852], [0.0, 1.96, -4.852], [5.881, 1.96, -3.465], [5.881, 5.881, -3.465], [1.96, 1.96, -3.465], [1.96, 5.881, -3.465], [5.881, 3.921, -2.079], [5.881, 0.0, -2.079], [1.96, 3.921, -2.079], [1.96, 0.0, -2.079], [0.0, 0.0, -0.693], [0.0, 3.921, -0.693], [3.921, 0.0, -0.693], [3.921, 3.921, -0.693], [0.0, 1.96, 0.693], [0.0, 5.881, 0.693], [3.921, 1.96, 0.693], [3.921, 5.881, 0.693], [1.96, 5.881, 2.079], [1.96, 1.96, 2.079], [5.881, 5.881, 2.079], [5.881, 1.96, 2.079], [1.96, 0.0, 3.465], [1.96, 3.921, 3.465], [5.881, 0.0, 3.465], [5.881, 3.921, 3.465], [3.921, 3.921, 4.852], [3.921, 0.0, 4.852], [7.841, 3.921, 4.852], [7.841, 0.0, 4.852], [3.921, 5.88, 6.247], [3.921, 1.959, 6.247], [7.842, 5.88, 6.247], [7.842, 1.959, 6.246], [5.881, 1.954, 7.642], [1.96, 1.954, 7.642], [5.881, 5.874, 7.642], [1.96, 5.874, 7.641], [5.883, 3.912, 8.998], [1.962, 7.833, 8.998], [5.883, 7.833, 8.998], [1.962, 3.912, 8.998], [7.838, 3.92, 10.432], [7.839, -0.001, 10.432], [3.918, 3.92, 10.432], [3.918, -0.001, 10.432], [1.958, 3.917, 11.797], [1.958, 7.838, 11.797], [5.878, 7.838, 11.797], [5.878, 3.917, 11.797], [3.917, 5.879, 11.813], [7.838, 1.958, 11.813], [7.838, 5.879, 11.813], [3.917, 1.958, 11.813], [1.955, 5.88, 13.679], [5.875, 1.959, 13.679], [1.955, 1.959, 13.679], [5.875, 5.88, 13.679], [7.837, 3.918, 13.762], [3.916, 3.918, 13.762], [7.837, 7.839, 13.762], [3.916, -0.002, 13.762], [1.957, 7.839, 15.675], [1.957, 3.918, 15.675], [5.877, 7.839, 15.675], [5.877, 3.918, 15.675], [3.916, 5.881, 15.683], [3.916, 1.96, 15.683], [7.837, 5.881, 15.683], [7.837, 1.96, 15.683], [1.955, 5.881, 17.62], [1.955, 1.961, 17.62], [5.875, 5.881, 17.62], [5.875, 1.961, 17.62], [3.914, 7.84, 17.621], [3.914, 3.92, 17.621], [7.835, 7.84, 17.621], [7.835, 3.92, 17.621], [1.956, 7.841, 19.557], [1.956, 3.92, 19.557], [5.877, 7.841, 19.557], [5.877, 3.92, 19.557], [3.916, 5.882, 19.562], [3.916, 1.961, 19.562], [7.837, 5.882, 19.562], [7.837, 1.961, 19.562]]}, "structure_relaxed_in_r2scan": {"lattice_angstrom": [[7.841, 0.0, 0.0], [0.0, 7.841, 0.0], [-3.925, -0.007, 36.57]], "species": ["Ir", "Ir", "Ir", "Ir", "Ta", "Ta", "Ta", "Ta", "Ir", "Ir", "Ir", "Ir", "Ir", "Ir", "Ir", "Ir", "Si", "Si", "Si", "Si", "Ge", "Ge", "Ge", "Ge", "Si", "Si", "Si", "Si", "Ge", "Ge", "Ge", "Ge", "Si", "Si", "Si", "Si", "Ge", "Ge", "Ge", "Ge", "Si", "Si", "Si", "Si", "Ge", "Ge", "Ge", "Ge", "Si", "Si", "Si", "Si", "Ge", "Ge", "Ge", "Ge", "Si", "Si", "Si", "Si", "Ge", "Ge", "Ge", "Ge", "Si", "Si", "Si", "Si", "Ge", "Ge", "Ge", "Ge", "Si", "Si", "Si", "Si", "Ge", "Ge", "Ge", "Ge", "Si", "Si", "Si", "Si", "Ir", "Ir", "Ir", "Ir", "Ir", "Ir", "Ir", "Ir", "Ta", "Ta", "Ta", "Ta", "Ir", "Ir", "Ir", "Ir", "Ir", "Ir", "Ir", "Ir", "Ir", "Ir", "Ir", "Ir", "Ta", "Ta", "Ta", "Ta", "Ir", "Ir", "Ir", "Ir", "Ir", "Ir", "Ir", "Ir", "Ir", "Ir", "Ir", "Ir"], "cartesian_positions_angstrom": [[3.921, 7.845, -15.14], [7.841, 3.925, -15.14], [7.841, 7.845, -15.14], [3.921, 3.925, -15.14], [1.96, 1.964, -15.016], [5.881, 1.964, -15.016], [1.96, 5.885, -15.016], [5.881, 5.885, -15.016], [5.881, 3.925, -13.217], [1.96, 7.845, -13.217], [1.96, 3.925, -13.217], [5.881, 7.845, -13.217], [3.921, 5.886, -13.181], [7.841, 1.965, -13.181], [7.841, 5.886, -13.181], [3.921, 1.965, -13.181], [7.841, 3.925, -11.81], [3.921, 3.925, -11.81], [3.921, 7.846, -11.81], [7.841, 7.846, -11.81], [3.921, 5.885, -10.401], [7.841, 5.885, -10.401], [7.841, 1.964, -10.401], [3.921, 1.964, -10.401], [1.961, 5.885, -9.045], [5.881, 1.964, -9.044], [5.881, 5.885, -9.045], [1.961, 1.964, -9.045], [5.882, 7.844, -7.65], [1.961, 3.924, -7.651], [1.961, 7.844, -7.651], [5.882, 3.924, -7.65], [3.921, 3.922, -6.25], [3.921, 0.001, -6.25], [0.001, 3.922, -6.25], [0.001, 0.001, -6.25], [3.921, 5.881, -4.852], [3.921, 1.96, -4.852], [0.0, 5.881, -4.852], [0.0, 1.96, -4.852], [5.881, 1.96, -3.465], [5.881, 5.881, -3.465], [1.96, 1.96, -3.465], [1.96, 5.881, -3.465], [5.881, 3.921, -2.079], [5.881, 0.0, -2.079], [1.96, 3.921, -2.079], [1.96, 0.0, -2.079], [0.0, 0.0, -0.693], [0.0, 3.921, -0.693], [3.921, 0.0, -0.693], [3.921, 3.921, -0.693], [0.0, 1.96, 0.693], [0.0, 5.881, 0.693], [3.921, 1.96, 0.693], [3.921, 5.881, 0.693], [1.96, 5.881, 2.079], [1.96, 1.96, 2.079], [5.881, 5.881, 2.079], [5.881, 1.96, 2.079], [1.96, 0.0, 3.465], [1.96, 3.921, 3.465], [5.881, 0.0, 3.465], [5.881, 3.921, 3.465], [3.921, 3.921, 4.852], [3.921, 0.0, 4.852], [7.841, 3.921, 4.852], [7.841, 0.0, 4.852], [3.921, 5.88, 6.256], [3.921, 1.96, 6.256], [7.842, 5.88, 6.256], [7.842, 1.96, 6.256], [5.881, 1.958, 7.652], [1.96, 1.958, 7.652], [5.881, 5.879, 7.652], [1.96, 5.879, 7.652], [5.878, 3.918, 9.01], [1.958, 7.839, 9.01], [5.878, 7.839, 9.01], [1.958, 3.918, 9.01], [7.838, 3.917, 10.422], [7.838, -0.004, 10.422], [3.917, 3.917, 10.422], [3.917, -0.004, 10.422], [1.956, 3.917, 11.794], [1.956, 7.838, 11.794], [5.877, 7.838, 11.794], [5.877, 3.917, 11.794], [3.916, 5.877, 11.831], [7.837, 1.957, 11.831], [7.837, 5.877, 11.831], [3.916, 1.957, 11.831], [1.956, 5.878, 13.633], [5.877, 1.957, 13.633], [1.956, 1.957, 13.633], [5.877, 5.878, 13.633], [7.838, 3.918, 13.754], [3.917, 3.918, 13.754], [7.838, 7.838, 13.754], [3.917, -0.003, 13.754], [1.956, 7.838, 15.674], [1.956, 3.918, 15.674], [5.877, 7.838, 15.674], [5.877, 3.918, 15.674], [3.916, 5.878, 15.66], [3.916, 1.957, 15.66], [7.837, 5.878, 15.66], [7.837, 1.957, 15.66], [1.956, 5.878, 17.594], [1.956, 1.958, 17.594], [5.877, 5.878, 17.594], [5.877, 1.958, 17.594], [3.917, 7.838, 17.594], [3.917, 3.917, 17.594], [7.838, 7.838, 17.594], [7.838, 3.917, 17.594], [1.956, 7.838, 19.529], [1.956, 3.917, 19.529], [5.876, 7.838, 19.529], [5.876, 3.917, 19.529], [3.916, 5.878, 19.513], [3.916, 1.957, 19.513], [7.837, 5.878, 19.513], [7.837, 1.957, 19.513]]}}], "notes_on_the_results": {"notes": ["at hole barriers under 0.13 eV the Fermi level is inside r²SCAN's own valence band, whose holes may hold the barrier up", "in 1 of its 2 cells the two crystals have mixed, so the interface isn't abrupt: the barrier there is that of the mixed layer found, and not of the contact's own crystal and face, and the interface energy includes the heat of that reaction, as far as this thin cell and short search let it go", "the search could add or remove atoms at the chemical potentials given, as if from a reservoir, and the interface energy includes what that gained; had the two crystals been their only source, with pure elements left over, the same cells would give 0.89 J/m², or less if those elements reacted in turn"]}, "run_times": ["structure search with the learned potential PET-MAD, 3 runs (124 to 165 atoms): 694 to 1,226 s each on 16 vCPUs (AMD EPYC).", "r²SCAN relaxation in our DFT code, 2 runs (124 to 165 atoms): 84 to 244 s each on 16 vCPUs (AMD EPYC).", "r²SCAN single point in our DFT code (165 atoms): 262 s on 60 vCPUs (AMD EPYC).", "r²SCAN single point in our DFT code (124 atoms): 113 s on 16 vCPUs (AMD EPYC)."]}